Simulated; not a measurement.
{"material": "amorphous SiO₂/largely crystalline HfO₂ with an oxide layer of 75% Ta and 25% Al", "family": "dipole layers between amorphous silica and largely crystalline hafnia", "design": {"dopant": "Al", "codopant": "Ta", "share": 75}, "added_cations_1e14_per_cm2": {"Al": 1.81, "Ta": 5.44}, "method": "Learned potentials made this structure. NEP89 quenched the two films, and PET-MAD relaxed them, and then, with every mass set to 25 u, melted the middle of the stack at 5000 K, held it at 3200 K for 4.5 ps, cooled it to 1400 K in 9 ps and then to 100 K, and relaxed it. r²SCAN at 500 eV (PAW, Γ point, dipole correction) then relaxed it for up to 12 steps, towards 0.12 eV/Å. Atoms tagged 0 stayed where the potentials put them, and those tagged 2 moved as one body. The undoped stacks' and crystalline oxides' values were calculated beforehand in the DFT code, with the same PAW files. A threshold shift is the vacuum step of a blank, which is the same stack with a layer of HfO₂, less this stack's.", "check_against_measurements": "This method missed its check: for six elements, differences between mean shifts were 0.32 V off, where 0.25 was allowed and predicting no change gives 0.44. That supports a large change's direction, and not its size. The other quantities are unchecked. Measured with Al alone, in other stacks: +40 mV for each 10¹⁴/cm² (Suarez-Segovia et al., IEEE Electron Device Letters), and +0.12 V for 0.56 nm of its oxide (Zheng et al., IEEE Transactions on Electron Devices, 2022).", "limits": "There is no silicon channel, gate metal or fixed charge, and the layer was put at the interface by hand. The potentials have no explicit long-range electrostatics. PET-MAD's energies favour large dipoles more than r²SCAN's do, so it probably exaggerates differences between layers. The slab's free faces can set its gap. The melt's height is fixed by an assumed volume for each oxide, which the added thickness mostly repeats.", "note": "This is one small glass. Its step scatters from glass to glass by 0.6 to 1.2 V, depending on the layer, so only the mean of many is a prediction. A state's shares are as the DFT code divides it among the atoms, and another division would give other shares.", "zero_of_the_shifts": "The blank only adds HfO₂ to HfO₂, which should shift nothing, yet its vacuum step lies 0.26 ± 0.05 V from that of the stack with no layer, for an unknown cause. So the zero of these shifts is unsure by about that much, and those from the blank were mostly more negative than the measured ones.", "threshold_shift_of_all_cells_V": {"mean": 0.017, "standard_error": 0.079, "cells": 126, "mean_from_the_stack_with_no_layer": 0.278}, "r2SCAN": {"vacuum_step_hafnia_less_silica_eV": -1.624, "slab_gap_eV": 3.689, "highest_filled_state_shares": {"O": 0.95, "Si": 0.0, "Hf": 0.04, "Al": 0.0, "Ta": 0.01}, "lowest_empty_state_shares": {"O": 0.34, "Si": 0.0, "Hf": 0.06, "Al": 0.0, "Ta": 0.59}, "threshold_shift_V": 0.124, "largest_force_left_eV_per_angstrom": 0.961, "dopants": {"Al": {"effective_coordination_number": 4.28, "oxygen_bond_angstrom": 1.783, "share_of_its_oxygens_on_Si": 0.22, "share_of_its_oxygens_on_Hf": 0.67}, "Ta": {"effective_coordination_number": 5.57, "oxygen_bond_angstrom": 1.972, "share_of_its_oxygens_on_Si": 0.17, "share_of_its_oxygens_on_Hf": 0.73}}, "Si_O_Si_bridges": 43, "oxygens_on_one_Si": 10, "O_O_bonds": 0}, "structure_from_the_learned_potentials": {"cell_angstrom": [10.5, 10.5, 29.0], "elements": "O Si O O O O Si O O O Si O O O Si O O Si O Si O Si O O O Si O Si Si O Si Si O O O O Si O O O O O Si O O O O O Si Si Si Si O O O O O O O O Si O O Si Si Si O O Si O Si O O Hf O Hf Hf Hf Hf O Hf O Hf Hf O O Hf O Hf O Hf O Hf O O Hf O O O Hf O Hf O O O O O O O O O O Hf O O O O O O O O O O O Hf Hf Hf O Hf O O Hf O O O O Hf O Hf O Hf O O O O O O O Al O O O O Ta Ta O O O O Ta Al O O O Ta Ta O O O Ta", "tags": "01010000100110100100010101110100001000111101111011010101101111101001001111221122122112121211222211111221222112212122211112221221111212111222212111111111111111111111111111", "positions_angstrom": [[2.121, 7.28, 5.035], [6.165, 8.788, 9.775], [10.264, 1.556, 7.77], [7.195, 5.487, 14.102], [2.691, 8.242, 7.524], [8.355, 8.876, 6.589], [4.831, 10.38, 5.918], [0.05, 10.174, 5.809], [6.58, 4.512, 10.502], [6.27, 8.581, 8.157], [0.687, 0.964, 6.546], [2.164, 9.719, 10.903], [1.061, 2.289, 9.934], [10.127, 7.461, 5.406], [1.85, 8.161, 11.17], [0.096, 8.623, 7.822], [5.405, 4.219, 6.184], [5.614, 5.73, 9.976], [1.073, 3.748, 7.374], [0.381, 2.865, 8.529], [3.674, 9.359, 5.34], [10.16, 2.649, 10.781], [3.021, 3.514, 5.511], [0.052, 3.471, 12.13], [0.8, 4.905, 5.051], [7.55, 3.916, 14.201], [9.018, 3.624, 14.781], [6.384, 3.295, 11.566], [0.868, 6.426, 5.618], [7.527, 3.31, 12.699], [1.425, 3.586, 5.799], [3.498, 0.993, 8.141], [4.831, 1.484, 5.444], [4.603, 10.494, 7.511], [0.478, 5.723, 13.629], [6.742, 6.724, 6.427], [9.913, 8.779, 6.359], [4.023, 2.496, 7.743], [3.446, 1.041, 9.704], [4.495, 6.067, 13.325], [3.95, 0.732, 12.211], [9.143, 1.381, 11.066], [6.857, 8.356, 6.671], [4.212, 5.475, 10.76], [3.189, 7.649, 11.913], [9.657, 3.543, 9.455], [6.226, 7.218, 10.3], [1.055, 6.288, 7.237], [4.157, 7.678, 13.228], [1.023, 4.255, 13.178], [1.317, 7.613, 8.127], [0.147, 7.334, 13.636], [0.813, 2.128, 5.396], [0.638, 7.981, 12.239], [2.126, 0.716, 7.288], [7.348, 9.821, 10.318], [4.942, 3.544, 12.333], [6.137, 9.443, 5.675], [7.56, 0.075, 12.812], [1.489, 7.428, 9.744], [3.624, 10.451, 10.864], [2.489, 4.431, 12.52], [5.442, 8.712, 13.046], [5.452, 5.758, 6.798], [7.678, 0.64, 11.251], [3.242, 7.932, 6.006], [4.287, 6.706, 6.191], [4.771, 9.426, 10.303], [4.372, 2.923, 6.2], [5.309, 5.519, 8.404], [4.012, 4.91, 12.272], [9.66, 6.938, 18.435], [2.416, 0.053, 18.921], [10.076, 4.299, 16.278], [2.56, 3.354, 21.944], [4.311, 4.769, 22.43], [2.339, 9.383, 15.747], [9.445, 2.954, 19.777], [4.31, 10.016, 22.444], [6.065, 5.881, 22.15], [6.119, 8.359, 19.873], [9.559, 3.351, 21.948], [0.81, 4.766, 22.43], [2.52, 8.52, 19.752], [4.584, 4.645, 20.246], [2.56, 0.629, 22.148], [7.81, 5.708, 18.576], [4.309, 8.642, 23.915], [9.431, 8.365, 19.926], [7.806, 3.393, 23.903], [4.416, 0.373, 18.391], [2.671, 6.923, 18.34], [9.561, 2.1, 23.532], [2.56, 8.603, 21.96], [4.307, 3.397, 23.901], [0.812, 10.014, 22.444], [9.241, 9.736, 18.344], [7.779, 7.107, 20.08], [8.23, 5.579, 16.514], [0.937, 5.77, 18.834], [7.738, 1.839, 19.786], [7.812, 4.766, 22.434], [0.81, 6.201, 23.961], [7.838, 4.413, 20.27], [4.311, 0.958, 23.96], [6.058, 3.356, 21.946], [6.058, 8.604, 21.96], [3.842, 9.626, 16.965], [7.8, 9.584, 20.44], [0.811, 0.956, 23.962], [0.813, 3.395, 23.901], [3.5, 2.081, 17.266], [2.561, 7.348, 23.539], [6.304, 4.183, 18.203], [7.816, 6.2, 23.964], [9.56, 0.623, 22.152], [6.063, 0.629, 22.15], [0.716, 4.363, 20.339], [6.322, 9.754, 18.344], [4.295, 2.035, 19.83], [0.617, 5.95, 16.688], [9.562, 5.879, 22.146], [9.559, 8.6, 21.959], [4.31, 6.202, 23.959], [6.12, 3.032, 19.833], [7.809, 10.014, 22.446], [6.061, 2.104, 23.531], [1.018, 3.16, 17.079], [2.476, 2.94, 19.89], [9.538, 4.341, 18.313], [2.493, 0.643, 14.617], [2.561, 2.105, 23.53], [4.266, 7.33, 20.067], [2.559, 5.881, 22.145], [4.423, 9.776, 20.198], [1.159, 0.624, 16.6], [5.137, 3.313, 16.54], [7.811, 0.955, 23.965], [9.562, 7.347, 23.539], [0.811, 8.642, 23.915], [6.062, 7.35, 23.541], [5.999, 6.78, 18.362], [7.806, 8.641, 23.917], [9.025, 7.427, 13.707], [7.583, 0.143, 15.957], [5.269, 0.594, 14.613], [6.543, 1.792, 10.942], [0.93, 7.246, 20.192], [3.926, 1.372, 13.792], [2.625, 4.496, 18.725], [8.898, 8.082, 16.243], [6.49, 3.202, 15.182], [1.121, 3.434, 14.601], [4.269, 5.821, 18.676], [6.506, 9.852, 14.217], [0.727, 8.066, 15.002], [3.37, 8.252, 14.501], [4.355, 5.096, 16.882], [1.071, 8.837, 17.539], [2.119, 2.222, 15.881], [10.478, 7.647, 16.743], [9.411, 1.587, 17.954], [3.749, 2.822, 14.871], [0.748, 1.863, 19.648], [0.473, 0.252, 18.403], [7.853, 6.971, 15.165], [6.052, 1.701, 17.774], [6.476, 8.216, 15.266], [0.569, 9.74, 20.216], [7.702, 0.507, 17.738]]}, "structure_after_r2SCAN": {"cell_angstrom": [10.5, 10.5, 29.0], "elements": "O Si O O O O Si O O O Si O O O Si O O Si O Si O Si O O O Si O Si Si O Si Si O O O O Si O O O O O Si O O O O O Si Si Si Si O O O O O O O O Si O O Si Si Si O O Si O Si O O Hf O Hf Hf Hf Hf O Hf O Hf Hf O O Hf O Hf O Hf O Hf O O Hf O O O Hf O Hf O O O O O O O O O O Hf O O O O O O O O O O O Hf Hf Hf O Hf O O Hf O O O O Hf O Hf O Hf O O O O O O O Al O O O O Ta Ta O O O O Ta Al O O O Ta Ta O O O Ta", "tags": "01010000100110100100010101110100001000111101111011010101101111101001001111221122122112121211222211111221222112212122211112221221111212111222212111111111111111111111111111", "positions_angstrom": [[2.121, 7.28, 5.035], [6.232, 8.633, 9.77], [10.264, 1.556, 7.77], [7.319, 5.098, 13.907], [2.691, 8.242, 7.524], [8.355, 8.876, 6.589], [4.831, 10.38, 5.918], [0.05, 10.174, 5.809], [6.675, 4.347, 10.328], [6.27, 8.581, 8.157], [0.687, 0.964, 6.546], [2.247, 9.572, 10.934], [1.123, 2.202, 9.86], [10.127, 7.461, 5.406], [1.936, 8.006, 11.149], [0.096, 8.623, 7.822], [5.405, 4.219, 6.184], [5.691, 5.6, 9.946], [1.073, 3.748, 7.374], [0.381, 2.865, 8.529], [3.674, 9.359, 5.34], [10.229, 2.442, 10.75], [3.021, 3.514, 5.511], [0.175, 3.154, 12.128], [0.8, 4.905, 5.051], [7.646, 3.519, 13.958], [9.061, 3.123, 14.602], [6.509, 3.097, 11.348], [0.868, 6.426, 5.618], [7.729, 3.065, 12.404], [1.425, 3.586, 5.799], [3.498, 0.993, 8.141], [4.831, 1.484, 5.444], [4.603, 10.494, 7.511], [0.594, 5.402, 13.51], [6.742, 6.724, 6.427], [9.913, 8.779, 6.359], [4.023, 2.496, 7.743], [3.484, 0.936, 9.708], [4.602, 5.806, 13.257], [4.162, 0.494, 12.142], [9.249, 1.14, 10.988], [6.857, 8.356, 6.671], [4.302, 5.285, 10.725], [3.269, 7.429, 11.85], [9.672, 3.447, 9.528], [6.326, 7.068, 10.288], [1.055, 6.288, 7.237], [4.271, 7.41, 13.136], [1.173, 3.934, 13.126], [1.317, 7.613, 8.127], [0.24, 6.995, 13.54], [0.813, 2.128, 5.396], [0.743, 7.769, 12.226], [2.126, 0.716, 7.288], [7.445, 9.605, 10.314], [5.128, 3.336, 12.199], [6.137, 9.443, 5.675], [7.545, -0.031, 12.752], [1.51, 7.342, 9.72], [3.712, 10.285, 10.796], [2.638, 4.117, 12.488], [5.54, 8.443, 12.926], [5.452, 5.758, 6.798], [7.754, 0.462, 11.174], [3.242, 7.932, 6.006], [4.287, 6.706, 6.191], [4.813, 9.24, 10.238], [4.372, 2.923, 6.2], [5.309, 5.519, 8.404], [4.143, 4.642, 12.203], [9.72, 6.379, 18.234], [2.382, 0.177, 18.774], [10.125, 3.779, 16.089], [2.558, 2.675, 21.684], [4.308, 4.089, 22.17], [2.343, 8.907, 15.68], [9.383, 2.418, 19.55], [4.308, 9.336, 22.184], [6.062, 5.201, 21.89], [6.111, 7.746, 19.595], [9.557, 2.671, 21.688], [0.808, 4.086, 22.17], [2.524, 7.854, 19.362], [4.824, 4.142, 19.953], [2.558, -0.051, 21.888], [7.826, 5.152, 18.309], [4.307, 7.962, 23.656], [9.456, 7.788, 19.681], [7.804, 2.713, 23.643], [4.436, -0.116, 18.257], [2.673, 6.237, 18.014], [9.559, 1.42, 23.272], [2.557, 7.923, 21.7], [4.304, 2.717, 23.641], [0.809, 9.334, 22.184], [9.256, 9.24, 18.187], [7.784, 6.529, 19.809], [8.314, 5.131, 16.278], [1.01, 5.073, 18.607], [7.71, 1.214, 19.479], [7.81, 4.087, 22.174], [0.808, 5.521, 23.701], [7.823, 3.824, 20.03], [4.308, 0.278, 23.7], [6.055, 2.676, 21.686], [6.056, 7.924, 21.7], [3.628, 8.914, 17.195], [7.797, 8.968, 20.177], [0.809, 0.276, 23.702], [0.811, 2.715, 23.641], [3.589, 1.562, 17.008], [2.558, 6.668, 23.28], [6.442, 3.596, 17.862], [7.814, 5.52, 23.704], [9.558, -0.056, 21.893], [6.06, -0.051, 21.89], [0.657, 3.688, 20.073], [6.312, 9.223, 18.145], [4.342, 1.507, 19.663], [0.648, 5.423, 16.48], [9.559, 5.199, 21.886], [9.556, 7.92, 21.699], [4.308, 5.522, 23.7], [6.116, 2.511, 19.551], [7.807, 9.334, 22.186], [6.058, 1.424, 23.271], [1.081, 2.644, 17.043], [2.366, 2.078, 19.63], [9.52, 3.797, 18.067], [2.542, 0.152, 14.523], [2.559, 1.425, 23.27], [4.246, 6.739, 19.761], [2.557, 5.201, 21.885], [4.326, 9.188, 19.948], [1.141, 0.126, 16.419], [5.24, 2.737, 16.261], [7.808, 0.275, 23.706], [9.56, 6.667, 23.28], [0.808, 7.962, 23.656], [6.06, 6.67, 23.281], [6.012, 6.21, 18.078], [7.803, 7.961, 23.657], [9.123, 7.076, 13.573], [7.662, -0.286, 15.816], [5.254, 0.116, 14.724], [6.644, 1.594, 10.719], [1.037, 6.566, 19.923], [3.989, 0.875, 13.763], [2.728, 3.826, 18.716], [8.997, 7.621, 16.102], [6.517, 2.748, 14.812], [1.193, 3.095, 14.556], [4.294, 5.193, 18.42], [6.605, 9.552, 14.144], [0.818, 7.643, 14.95], [3.504, 7.936, 14.444], [4.366, 4.452, 16.651], [1.133, 8.335, 17.503], [2.161, 1.749, 15.746], [10.539, 7.12, 16.666], [9.44, 1.09, 17.696], [3.75, 2.376, 14.671], [0.466, 1.18, 19.709], [0.459, -0.188, 18.24], [7.923, 6.584, 14.987], [6.044, 1.158, 17.556], [6.571, 7.85, 15.101], [0.71, 9.084, 19.942], [7.718, 0.007, 17.647]]}, "run_times": ["melt and quench of 2 cells with the learned potential PET-MAD, 64 runs (170 atoms): 2,696 to 5,265 s each on 4 vCPUs (AMD EPYC, Intel Xeon).", "r²SCAN relaxation, 128 runs (170 atoms): 122 to 1,030 s each on 16 vCPUs (AMD EPYC, Intel Xeon).", "HSE06 single point, 4 runs (170 atoms): 577 to 1,175 s each on 16 vCPUs (Intel Xeon)."]}